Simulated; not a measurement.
{"formula": "Na2CeI6", "space_group": "R-3", "property": "spin–orbit splittings at the band edges", "method": {"name": "r²SCAN with spin–orbit coupling", "program": "dft", "known_error": "In our tests on 11 semiconductors with no atom heavier than tellurium, r²SCAN's split-off energies were typically 5% under the measured ones (in Carrier and Wei, arXiv:cond-mat/0403409), while its gaps are usually too narrow, and its spin splittings have had only one test against measurement (Sakano et al., arXiv:1205.3005)."}, "notes": ["The bands, and so the gap, were made self-consistent with spin–orbit coupling, with no atom moved.", "The crystal has an inversion, which with time reversal keeps every level twofold, so no band's spins are split.", "Coordinates of k are in the reciprocal axes of the conventional cell.", "The remaining notes are on the crystal's structure and ground state.", "r²SCAN leaves the 4f electron of trivalent Ce at the Fermi level, which can make an insulator a metal. A partly filled 4f shell has several states in r²SCAN, and a calculation can end in one that is up to 0.1 eV per atom above the lowest.", "With spin–orbit coupling a gap in r²SCAN+rVV10 is usually too narrow, so it needn't be nearer the real one than the gap without."], "caution": "Some of these results are doubtful; see the notes after them.", "values": {"r²SCAN_gap_without_the_coupling_eV": 1.03, "r²SCAN_gap_with_the_coupling_eV": 0.84, "valence_top_at": "Γ", "conduction_bottom_at": "zone-boundary point k = (0, 0, 1.5)", "valence_spin_splitting_meV": 0, "valence_spin_splitting_coefficient_α_eV_Å": 0, "conduction_spin_splitting_meV": 0, "conduction_spin_splitting_coefficient_α_eV_Å": 0}, "structure": {"cell": {"a": 7.708, "c": 20.717}, "sites": [["Na", "6c", 0, 0, 0.3309], ["Ce", "3a", 0, 0, 0], ["I", "18f", -0.0054, 0.3155, 0.9141]], "relaxed_in": "r²SCAN+rVV10", "starting_structure": "a calculated one, made by putting other elements into a structure from the Materials Project or the Crystallography Open Database and relaxing it with the learned potential PET-OMat"}, "ground_state": {"method": "r²SCAN+rVV10", "program": "dft", "energy_above_hull_meV_per_atom": 26, "magnetic_order": "none"}, "notes_on_the_results": {"notes": ["Without the coupling, the valence edge at Γ has three levels within 171 meV. With it, the second pair of levels there lies 115 meV lower than the first, and the third 278 meV lower. The closest fit to one threefold level has a split-off energy of 185 meV. That doesn't count as a value, since without the coupling another level lies only 88 meV beyond them, and may be among those pairs.", "Without the coupling, the conduction edge isn't a threefold level that lies clear of the other bands, so it gets no split-off energy.", "The remaining notes are on the crystal's structure and ground state.", "At its size, the gap in r²SCAN+rVV10 is typically 20 to 40% too narrow, by our tests, and can be under half the real one.", "Its Ce comes out tetravalent, with no moment, which is doubtful in a compound without N, O, F or Cl: in our tests Ce was trivalent in all 30 such compounds that had a gap and a measured structure, though most of their formulas ask for that. So the real crystal, if it exists, may have moments on Ce, and then a narrower gap or none, whatever the method's usual error."]}, "run_times": {"this_property": ["r²SCAN single point, 2 runs (9 atoms): 5 s (3×3×3 k-mesh) and 19 s (5×5×5 k-mesh) on 4 vCPUs (Intel Xeon).", "r²SCAN single point with band energies, 2 runs (9 atoms, 3×3×3 k-mesh): 36 s (bands at 53 k-points) and 74 s (bands at 58 k-points) on 4 vCPUs (Intel Xeon).", "r²SCAN+SOC single point with band energies (9 atoms, 3×3×3 k-mesh, with a search for the band edges over many further k-points): 8 s on 16 vCPUs (AMD EPYC).", "Together these used 11 vCPU-minutes."]}}